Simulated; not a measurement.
{"material": "Al₀.₇₅Ga₀.₂₅N/Al₀.₆₂₅Ga₀.₃₇₅N on AlN(10−10)", "family": "junctions of wurtzite nitrides and oxides", "design": {"substrate": "AlN", "face": "10-10", "first": "Al0.75Ga0.25N", "second": "Al0.625Ga0.375N"}, "junction": "Al₀.₇₅Ga₀.₂₅N/Al₀.₆₂₅Ga₀.₃₇₅N on AlN(10−10)", "substrate": "AlN", "face": "10-10", "method": "VASP. Each layer is strained to the substrate's lattice and relaxed in r²SCAN+rVV10. Its band edges are HSE06's, plus the shift that spin–orbit coupling gives the valence edge in r²SCAN. A superlattice of the two, relaxed in r²SCAN, lines them up. An alloy's conduction edge is the centre of its lowest unfolded valley.", "check_against_measurements": {"summary": "Against ten measured wurtzite junctions, all with GaN or ZnO as one side, changes in the barrier for holes were worse than predicting none. That comes from ScAlN on GaN, which missed a second-hand value (Jin et al., 2020, as quoted by Lonergan et al., 2026) by 0.79 eV. Our DFT code gives the same barrier within 0.01, and the cause is unchecked. Scandium was left out of these rules after that was seen. The other nine missed by 0.07 on average, where their measured barriers average only 0.11 and none is over 0.25, so they miss the bar too. Of four barriers for electrons, two came out at about half the measured value, and one at over twice it. Larger barriers are unchecked, and the gaps weren't scored.", "properties": {"barrier for electrons": {"bar": "missed, with only four measured junctions against the six needed, which were 0.18 eV off on barriers that average 0.33", "least_change_taken_as_resolved": "0.35 eV"}, "barrier for holes": {"bar": "missed, with an error in a change of 0.25 eV, or 0.09 without one junction with scandium, where predicting no change has 0.17 and the bar is half of that", "least_change_taken_as_resolved": "0.35 eV"}}, "failed": {"barrier for holes, counting one junction with scandium, which was then left out of the family": "an error in a change of 0.25 eV, against a bar of 0.09 and 0.17 for predicting no change"}}, "limits": "The atoms are at rest and the interfaces abrupt. Each layer is taken as coherent and uniform, whether or not it could be grown so. This method's gaps are mostly too small, by up to about 0.3 eV in cubic III–V compounds, 0.5 in cubic II–VI ones and 0.9 in ZnO, so it can close a narrow gap that is really open. An alloy's small cell can split its top valence bands without any strain, which lifts its valence edge. The small cell also mixes the valleys, so the conduction edge can lie 0.3 eV above the cell's lowest level, and is then uncertain by about 0.1.", "definition": "A barrier is the step in energy that a carrier meets in passing from the first layer into the second, as the mean of the superlattice's two interfaces. For electrons it is the second layer's conduction edge less the first's, and for holes the first layer's valence edge less the second's.", "barriers_eV": {"HSE06": {"electrons": -0.153, "holes": -0.129}, "HSE06 with spin–orbit coupling": {"electrons": -0.153, "holes": -0.128}}, "alignment_as_calculated": "of type I, with both carriers in the second layer, though its smaller barrier is near enough to zero for the method's error to change the type", "first_layer": {"material": "Al0.75Ga0.25N", "cell": "one special quasirandom structure of 32 atoms", "unstrained_a_by_Vegards_law_A": 3.122, "mean_strain_in_plane_percent": -0.85, "strain_along_growth_axis_percent": 0.49, "mean_tensile_stress_in_plane_GPa": -3.9, "mean_bond_lengths_A": {"Al–N": 1.883, "Ga–N": 1.934}, "band_gap_eV": {"HSE06": 4.99, "HSE06 with spin–orbit coupling": 4.989}, "HSE06_valleys_above_conduction_edge_eV": {"Γ": [0.0], "U": [1.06, 1.11, 1.06], "K": [1.35], "M": [1.73, 1.92, 1.74]}, "r2SCAN_splitting_of_top_two_valence_bands_by_strain_and_the_cells_low_symmetry_eV": 0.144, "structure_before_relaxing": {"cell_A": [[9.94, 0.0, 0.0], [0.0, 6.204, 0.0], [0.0, -3.102, 5.435]], "symbols": ["Al", "N", "Al", "N", "Al", "N", "Ga", "N", "Al", "N", "Al", "N", "Al", "N", "Al", "N", "Al", "N", "Ga", "N", "Al", "N", "Al", "N", "Al", "N", "Ga", "N", "Ga", "N", "Al", "N"], "positions_A": [[1.242, -0.0, 1.812], [3.106, -0.0, 1.812], [3.728, 1.551, 0.906], [0.621, 1.551, 0.906], [1.242, -1.551, 4.529], [3.106, -1.551, 4.529], [3.728, -0.0, 3.623], [0.621, -0.0, 3.623], [1.242, 3.102, 1.812], [3.106, 3.102, 1.812], [3.728, 4.653, 0.906], [0.621, 4.653, 0.906], [1.242, 1.551, 4.529], [3.106, 1.551, 4.529], [3.728, 3.102, 3.623], [0.621, 3.102, 3.623], [6.212, -0.0, 1.812], [8.076, -0.0, 1.812], [8.698, 1.551, 0.906], [5.591, 1.551, 0.906], [6.212, -1.551, 4.529], [8.076, -1.551, 4.529], [8.698, -0.0, 3.623], [5.591, -0.0, 3.623], [6.212, 3.102, 1.812], [8.076, 3.102, 1.812], [8.698, 4.653, 0.906], [5.591, 4.653, 0.906], [6.212, 1.551, 4.529], [8.076, 1.551, 4.529], [8.698, 3.102, 3.623], [5.591, 3.102, 3.623]]}, "structure_after_relaxing": {"cell_A": [[9.94, 0.0, 0.0], [0.0, 6.204, 0.0], [0.0, -3.102, 5.434]], "symbols": ["Al", "N", "Al", "N", "Al", "N", "Ga", "N", "Al", "N", "Al", "N", "Al", "N", "Al", "N", "Al", "N", "Ga", "N", "Al", "N", "Al", "N", "Al", "N", "Ga", "N", "Ga", "N", "Al", "N"], "positions_A": [[1.236, 0.002, 1.816], [3.112, 0.004, 1.777], [3.708, 1.552, 0.901], [0.687, 1.554, 0.902], [1.224, -1.553, 4.527], [3.102, -1.585, 4.555], [3.703, -0.002, 3.62], [0.644, -0.003, 3.614], [1.247, 3.1, 1.819], [3.134, 3.099, 1.819], [3.695, 4.652, 0.904], [0.7, 4.65, 0.905], [1.22, 1.553, 4.525], [3.105, 1.585, 4.551], [3.699, 3.104, 3.621], [0.641, 3.105, 3.611], [6.182, 0.001, 1.808], [8.062, -0.001, 1.855], [8.683, 1.553, 0.904], [5.605, 1.551, 0.895], [6.193, -1.556, 4.53], [8.083, -1.554, 4.495], [8.689, -0.006, 3.619], [5.636, -0.033, 3.6], [6.167, 3.102, 1.816], [8.05, 3.101, 1.859], [8.698, 4.649, 0.914], [5.582, 4.654, 0.936], [6.199, 1.558, 4.533], [8.142, 1.553, 4.498], [8.692, 3.107, 3.617], [5.578, 3.137, 3.601]]}}, "second_layer": {"material": "Al0.625Ga0.375N", "cell": "one special quasirandom structure of 32 atoms", "unstrained_a_by_Vegards_law_A": 3.132, "mean_strain_in_plane_percent": -1.26, "strain_along_growth_axis_percent": 0.75, "mean_tensile_stress_in_plane_GPa": -5.9, "mean_bond_lengths_A": {"Al–N": 1.881, "Ga–N": 1.93}, "band_gap_eV": {"HSE06": 4.707, "HSE06 with spin–orbit coupling": 4.707}, "HSE06_valleys_above_conduction_edge_eV": {"Γ": [0.0], "U": [1.22, 1.31, 1.22], "K": [1.63], "M": [1.81, 2.18, 1.82]}, "r2SCAN_splitting_of_top_two_valence_bands_by_strain_and_the_cells_low_symmetry_eV": 0.087, "structure_before_relaxing": {"cell_A": [[9.94, 0.0, 0.0], [0.0, 6.204, 0.0], [0.0, -3.102, 5.466]], "symbols": ["Al", "N", "Al", "N", "Al", "N", "Ga", "N", "Al", "N", "Al", "N", "Al", "N", "Ga", "N", "Al", "N", "Ga", "N", "Ga", "N", "Al", "N", "Al", "N", "Ga", "N", "Ga", "N", "Al", "N"], "positions_A": [[1.242, -0.0, 1.822], [3.106, -0.0, 1.822], [3.728, 1.551, 0.911], [0.621, 1.551, 0.911], [1.242, -1.551, 4.555], [3.106, -1.551, 4.555], [3.728, -0.0, 3.644], [0.621, -0.0, 3.644], [1.242, 3.102, 1.822], [3.106, 3.102, 1.822], [3.728, 4.653, 0.911], [0.621, 4.653, 0.911], [1.242, 1.551, 4.555], [3.106, 1.551, 4.555], [3.728, 3.102, 3.644], [0.621, 3.102, 3.644], [6.212, -0.0, 1.822], [8.076, -0.0, 1.822], [8.698, 1.551, 0.911], [5.591, 1.551, 0.911], [6.212, -1.551, 4.555], [8.076, -1.551, 4.555], [8.698, -0.0, 3.644], [5.591, -0.0, 3.644], [6.212, 3.102, 1.822], [8.076, 3.102, 1.822], [8.698, 4.653, 0.911], [5.591, 4.653, 0.911], [6.212, 1.551, 4.555], [8.076, 1.551, 4.555], [8.698, 3.102, 3.644], [5.591, 3.102, 3.644]]}, "structure_after_relaxing": {"cell_A": [[9.94, 0.0, 0.0], [0.0, 6.204, 0.0], [0.0, -3.102, 5.466]], "symbols": ["Al", "N", "Al", "N", "Al", "N", "Ga", "N", "Al", "N", "Al", "N", "Al", "N", "Ga", "N", "Al", "N", "Ga", "N", "Ga", "N", "Al", "N", "Al", "N", "Ga", "N", "Ga", "N", "Al", "N"], "positions_A": [[1.235, -0.0, 1.824], [3.11, -0.0, 1.791], [3.696, 1.551, 0.911], [0.689, 1.551, 0.908], [1.208, -1.551, 4.554], [3.082, -1.551, 4.605], [3.691, -0.0, 3.641], [0.646, 0.0, 3.626], [1.235, 3.102, 1.824], [3.11, 3.102, 1.791], [3.696, 4.653, 0.911], [0.689, 4.653, 0.908], [1.208, 1.551, 4.554], [3.082, 1.551, 4.605], [3.691, 3.102, 3.641], [0.646, 3.102, 3.626], [6.18, 0.0, 1.818], [8.058, -0.001, 1.869], [8.694, 1.55, 0.917], [5.586, 1.551, 0.938], [6.209, -1.549, 4.564], [8.149, -1.551, 4.527], [8.7, -0.0, 3.633], [5.617, 0.001, 3.599], [6.18, 3.102, 1.818], [8.058, 3.101, 1.869], [8.694, 4.652, 0.917], [5.586, 4.653, 0.938], [6.209, 1.553, 4.564], [8.149, 1.551, 4.527], [8.7, 3.102, 3.633], [5.617, 3.103, 3.599]]}}, "superlattice_before_relaxing": {"cell_A": [[9.94, 0.0, 0.0], [0.0, 6.204, 0.0], [0.0, 0.0, 21.799]], "symbols": ["Al", "N", "Al", "N", "Al", "N", "Ga", "N", "Al", "N", "Al", "N", "Al", "N", "Al", "N", "Al", "N", "Ga", "N", "Al", "N", "Al", "N", "Al", "N", "Ga", "N", "Ga", "N", "Al", "N", "Al", "N", "Al", "N", "Al", "N", "Ga", "N", "Al", "N", "Al", "N", "Al", "N", "Al", "N", "Al", "N", "Ga", "N", "Al", "N", "Al", "N", "Al", "N", "Ga", "N", "Ga", "N", "Al", "N", "Al", "N", "Al", "N", "Al", "N", "Ga", "N", "Al", "N", "Al", "N", "Al", "N", "Ga", "N", "Al", "N", "Ga", "N", "Ga", "N", "Al", "N", "Al", "N", "Ga", "N", "Ga", "N", "Al", "N", "Al", "N", "Al", "N", "Al", "N", "Ga", "N", "Al", "N", "Al", "N", "Al", "N", "Ga", "N", "Al", "N", "Ga", "N", "Ga", "N", "Al", "N", "Al", "N", "Ga", "N", "Ga", "N", "Al", "N"], "positions_A": [[1.236, 0.002, 1.816], [3.112, 0.004, 1.777], [3.708, 1.552, 0.901], [0.687, 1.554, 0.902], [1.224, 4.651, 4.527], [3.102, 4.619, 4.555], [3.703, 6.202, 3.62], [0.644, 6.201, 3.614], [1.247, 3.1, 1.819], [3.134, 3.099, 1.819], [3.695, 4.652, 0.904], [0.7, 4.65, 0.905], [1.22, 1.553, 4.525], [3.105, 1.585, 4.551], [3.699, 3.104, 3.621], [0.641, 3.105, 3.611], [6.182, 0.001, 1.808], [8.062, 6.203, 1.855], [8.683, 1.553, 0.904], [5.605, 1.551, 0.895], [6.193, 4.648, 4.53], [8.083, 4.65, 4.495], [8.689, 6.198, 3.619], [5.636, 6.171, 3.6], [6.167, 3.102, 1.816], [8.05, 3.101, 1.859], [8.698, 4.649, 0.914], [5.582, 4.654, 0.936], [6.199, 1.558, 4.533], [8.142, 1.553, 4.498], [8.692, 3.107, 3.617], [5.578, 3.137, 3.601], [1.236, 3.104, 7.25], [3.112, 3.106, 7.212], [3.708, 4.654, 6.336], [0.687, 4.656, 6.336], [1.224, 1.549, 9.961], [3.102, 1.517, 9.989], [3.703, 3.1, 9.054], [0.644, 3.099, 9.048], [1.247, 6.202, 7.253], [3.134, 6.201, 7.253], [3.695, 1.55, 6.338], [0.7, 1.548, 6.339], [1.22, 4.655, 9.959], [3.105, 4.687, 9.985], [3.699, 0.002, 9.055], [0.641, 0.003, 9.045], [6.182, 3.103, 7.242], [8.062, 3.101, 7.289], [8.683, 4.655, 6.338], [5.605, 4.653, 6.329], [6.193, 1.546, 9.965], [8.083, 1.548, 9.929], [8.689, 3.096, 9.053], [5.636, 3.069, 9.034], [6.167, 6.204, 7.25], [8.05, 6.203, 7.293], [8.698, 1.547, 6.348], [5.582, 1.552, 6.37], [6.199, 4.66, 9.967], [8.142, 4.655, 9.932], [8.692, 0.005, 9.051], [5.578, 0.035, 9.035], [1.235, 6.204, 12.693], [3.11, 6.204, 12.659], [3.696, 1.551, 11.779], [0.689, 1.551, 11.776], [1.208, 4.653, 15.422], [3.082, 4.653, 15.473], [3.691, 6.204, 14.509], [0.646, 0.0, 14.494], [1.235, 3.102, 12.693], [3.11, 3.102, 12.659], [3.696, 4.653, 11.779], [0.689, 4.653, 11.776], [1.208, 1.551, 15.422], [3.082, 1.551, 15.473], [3.691, 3.102, 14.509], [0.646, 3.102, 14.494], [6.18, 0.0, 12.687], [8.058, 6.203, 12.738], [8.694, 1.55, 11.786], [5.586, 1.551, 11.807], [6.209, 4.655, 15.432], [8.149, 4.653, 15.395], [8.7, 6.204, 14.501], [5.617, 0.001, 14.467], [6.18, 3.102, 12.687], [8.058, 3.101, 12.738], [8.694, 4.652, 11.786], [5.586, 4.653, 11.807], [6.209, 1.553, 15.432], [8.149, 1.551, 15.395], [8.7, 3.102, 14.501], [5.617, 3.103, 14.467], [1.235, 3.102, 18.158], [3.11, 3.102, 18.124], [3.696, 4.653, 17.244], [0.689, 4.653, 17.241], [1.208, 1.551, 20.888], [3.082, 1.551, 20.938], [3.691, 3.102, 19.974], [0.646, 3.102, 19.959], [1.235, 6.204, 18.158], [3.11, 6.204, 18.124], [3.696, 1.551, 17.244], [0.689, 1.551, 17.241], [1.208, 4.653, 20.888], [3.082, 4.653, 20.938], [3.691, 6.204, 19.974], [0.646, 0.0, 19.959], [6.18, 3.102, 18.152], [8.058, 3.101, 18.203], [8.694, 4.652, 17.251], [5.586, 4.653, 17.272], [6.209, 1.553, 20.897], [8.149, 1.551, 20.861], [8.7, 3.102, 19.967], [5.617, 3.103, 19.933], [6.18, 0.0, 18.152], [8.058, 6.203, 18.203], [8.694, 1.55, 17.251], [5.586, 1.551, 17.272], [6.209, 4.655, 20.897], [8.149, 4.653, 20.861], [8.7, 6.204, 19.967], [5.617, 0.001, 19.933]]}, "superlattice_after_relaxing": {"cell_A": [[9.94, 0.0, 0.0], [0.0, 6.204, 0.0], [0.0, 0.0, 21.799]], "symbols": ["Al", "N", "Al", "N", "Al", "N", "Ga", "N", "Al", "N", "Al", "N", "Al", "N", "Al", "N", "Al", "N", "Ga", "N", "Al", "N", "Al", "N", "Al", "N", "Ga", "N", "Ga", "N", "Al", "N", "Al", "N", "Al", "N", "Al", "N", "Ga", "N", "Al", "N", "Al", "N", "Al", "N", "Al", "N", "Al", "N", "Ga", "N", "Al", "N", "Al", "N", "Al", "N", "Ga", "N", "Ga", "N", "Al", "N", "Al", "N", "Al", "N", "Al", "N", "Ga", "N", "Al", "N", "Al", "N", "Al", "N", "Ga", "N", "Al", "N", "Ga", "N", "Ga", "N", "Al", "N", "Al", "N", "Ga", "N", "Ga", "N", "Al", "N", "Al", "N", "Al", "N", "Al", "N", "Ga", "N", "Al", "N", "Al", "N", "Al", "N", "Ga", "N", "Al", "N", "Ga", "N", "Ga", "N", "Al", "N", "Al", "N", "Ga", "N", "Ga", "N", "Al", "N"], "positions_A": [[1.234, -0.001, 1.815], [3.109, -0.0, 1.781], [3.696, 1.557, 0.916], [0.695, 1.555, 0.904], [1.218, 4.651, 4.531], [3.095, 4.619, 4.561], [3.698, 6.201, 3.625], [0.64, 6.201, 3.615], [1.245, 3.103, 1.821], [3.128, 3.103, 1.833], [3.696, 4.648, 0.912], [0.693, 4.65, 0.902], [1.216, 1.554, 4.527], [3.1, 1.585, 4.555], [3.693, 3.106, 3.631], [0.635, 3.105, 3.613], [6.18, -0.003, 1.817], [8.059, 6.204, 1.854], [8.696, 1.555, 0.913], [5.585, 1.552, 0.943], [6.189, 4.648, 4.54], [8.078, 4.651, 4.498], [8.686, 6.197, 3.62], [5.632, 6.168, 3.607], [6.165, 3.107, 1.828], [8.046, 3.102, 1.86], [8.695, 4.65, 0.91], [5.584, 4.654, 0.932], [6.193, 1.558, 4.537], [8.137, 1.553, 4.499], [8.687, 3.109, 3.62], [5.573, 3.141, 3.611], [1.23, 3.104, 7.253], [3.106, 3.105, 7.215], [3.702, 4.654, 6.34], [0.681, 4.656, 6.34], [1.219, 1.547, 9.966], [3.097, 1.513, 9.987], [3.698, 3.099, 9.058], [0.64, 3.099, 9.054], [1.241, 6.202, 7.256], [3.127, 6.201, 7.254], [3.689, 1.55, 6.343], [0.693, 1.548, 6.342], [1.217, 4.656, 9.964], [3.102, 4.69, 9.985], [3.693, 0.002, 9.054], [0.635, 0.002, 9.048], [6.177, 3.103, 7.246], [8.056, 3.102, 7.294], [8.677, 4.655, 6.343], [5.598, 4.653, 6.336], [6.19, 1.544, 9.963], [8.079, 1.547, 9.934], [8.686, 3.096, 9.058], [5.632, 3.069, 9.037], [6.162, 6.204, 7.253], [8.044, 6.204, 7.297], [8.691, 1.548, 6.35], [5.576, 1.552, 6.375], [6.194, 4.66, 9.97], [8.138, 4.655, 9.939], [8.688, 0.005, 9.055], [5.573, 0.034, 9.037], [1.237, 6.207, 12.693], [3.113, 6.208, 12.654], [3.707, 1.546, 11.765], [0.682, 1.55, 11.774], [1.215, 4.653, 15.419], [3.089, 4.652, 15.467], [3.695, 6.205, 14.505], [0.651, 0.0, 14.493], [1.238, 3.099, 12.69], [3.114, 3.098, 12.643], [3.695, 4.657, 11.772], [0.696, 4.653, 11.779], [1.214, 1.551, 15.42], [3.088, 1.552, 15.469], [3.695, 3.101, 14.499], [0.652, 3.101, 14.492], [6.182, 0.005, 12.678], [8.06, 6.204, 12.739], [8.682, 1.55, 11.777], [5.604, 1.55, 11.759], [6.213, 4.652, 15.422], [8.155, 4.652, 15.391], [8.706, 6.204, 14.5], [5.622, 0.003, 14.46], [6.182, 3.097, 12.675], [8.061, 3.101, 12.738], [8.697, 4.653, 11.789], [5.583, 4.653, 11.812], [6.215, 1.551, 15.428], [8.156, 1.551, 15.392], [8.706, 3.101, 14.498], [5.621, 3.098, 14.458], [1.241, 3.102, 18.154], [3.115, 3.102, 18.12], [3.702, 4.653, 17.24], [0.695, 4.653, 17.238], [1.213, 1.552, 20.884], [3.087, 1.555, 20.94], [3.695, 3.102, 19.969], [0.65, 3.102, 19.955], [1.241, 6.204, 18.155], [3.116, 6.204, 18.122], [3.701, 1.551, 17.241], [0.696, 1.551, 17.239], [1.212, 4.652, 20.883], [3.085, 4.65, 20.939], [3.694, 6.204, 19.975], [0.652, 0.0, 19.957], [6.186, 3.102, 18.148], [8.064, 3.102, 18.198], [8.7, 4.653, 17.247], [5.592, 4.653, 17.266], [6.212, 1.552, 20.899], [8.154, 1.552, 20.855], [8.705, 3.102, 19.961], [5.622, 3.101, 19.929], [6.185, 0.0, 18.149], [8.064, 6.204, 18.2], [8.701, 1.551, 17.248], [5.591, 1.551, 17.269], [6.213, 4.653, 20.893], [8.155, 4.653, 20.853], [8.706, 6.205, 19.963], [5.621, 0.001, 19.93]]}, "run_times": ["r²SCAN+rVV10 relaxation of a strained layer in VASP, 2 runs (32 atoms): 874 to 1,017 s each on 16 vCPUs (AMD EPYC).", "r²SCAN and HSE06 levels of a strained layer in VASP, 2 runs (32 atoms): 1,165 to 1,171 s each on 16 vCPUs (AMD EPYC).", "r²SCAN levels of a strained layer, without and with spin–orbit coupling, in VASP, 2 runs (32 atoms): 443 to 662 s each on 16 vCPUs (AMD EPYC).", "r²SCAN relaxation of the superlattice in VASP (128 atoms): 619 s on 60 vCPUs (Intel Xeon)."]}